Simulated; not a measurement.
{"formula": "Ca2Mg3Ag2", "space_group": "C2/m", "property": "electric field gradients and quadrupole couplings", "method": {"name": "r²SCAN", "program": "dft", "known_error": "In our tests on 74 crystals, 83 quadrupole couplings of various elements lay typically 10% from the measured ones, and within 25% four times in five, though small ones can be far off."}, "notes": ["The gradients are for atoms at rest. Vzz is the tensor's principal value of largest size. A coupling is the size of eQVzz/h, for the isotope's tabulated quadrupole moment Q (Stone, IAEA, INDC(NDS)-0833, 2021). A site's number counts its element's sites in the structure's order."], "caution": "Some of these results are doubtful; see the notes after them.", "values": {"sites": {"Ca": {"Vzz_1e21_V_per_m2": -1.21, "asymmetry": 0.8, "isotope": "43Ca", "quadrupole_coupling_size_MHz": 1.2, "highest_NQR_line_MHz": 0.239}, "Mg1": {"Vzz_1e21_V_per_m2": 2.01, "asymmetry": 0.09, "Vzz_axis": "at 87° to its shortest bond (to Ag)", "isotope": "25Mg", "quadrupole_coupling_size_MHz": 9.66, "highest_NQR_line_MHz": 2.89}, "Mg2": {"Vzz_1e21_V_per_m2": -0.7, "asymmetry": 0.6, "Vzz_axis": "towards a neighbouring Mg", "isotope": "25Mg", "quadrupole_coupling_size_MHz": 3.36, "highest_NQR_line_MHz": 0.95}, "Ag": {"Vzz_1e21_V_per_m2": 5.62, "asymmetry": 0.46}}}, "structure": {"cell": {"a": 10.815, "b": 4.512, "c": 7.769, "beta": 114}, "sites": [["Ca", "4i", 0.3587, 0, 0.2182], ["Mg", "2a", 0, 0, 0], ["Mg", "4i", 0.1358, 0, 0.4391], ["Ag", "4i", 0.3589, 0, 0.7967]], "relaxed_in": "r²SCAN", "starting_structure": "a calculated one from the Alexandria database"}, "ground_state": {"method": "r²SCAN", "program": "dft", "energy_above_hull_meV_per_atom": 3, "magnetic_order": "none"}, "notes_on_the_results": {"notes": ["At Ca and Ag, a coarser mesh of k-points may change the gradient by up to a quarter, or by 0.04 × 10²¹ V/m² where it is small."]}, "run_times": {"this_property": ["r²SCAN single point with electric field gradients, 2 runs (7 atoms): 13 s (1,152 k-points) and 26 s (2,268 k-points) on 16 vCPUs (AMD EPYC)."]}}